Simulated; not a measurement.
{"formula": "SnSe5", "space_group": "C2/m", "property": "relaxed structure and formation energy", "method": {"name": "r²SCAN+rVV10", "program": "dft", "known_error": "On layered crystals in our tests, it missed measured formation enthalpies by 0.08 eV per atom and volumes by 1.9% on average. Its competing phases and elements may have used one too. Put on one zero, their energies agreed within 0.13 meV per atom in nine of ten, but about one magnetic run in fifty ended in another state."}, "notes": ["The values with spin–orbit coupling rest on a further run, with no atom moved. All the others leave it out.", "The hull is built from a list of measured and predicted phases of these elements, in the same method. Most of those were relaxed by a learned potential and then loosely by DFT, which in a few left the potential's cell as it was.", "A label such as Se1 counts that element's sites, in the structure's order.", "The formation energy is relative to grey Sn and trigonal Se.", "Our list of phases has no other structure of this formula, so none was compared."], "caution": "Some of these results are doubtful; see the notes after them.", "values": {"formation_energy_eV_per_atom": -0.12, "energy_above_hull_meV_per_atom": 102, "cohesive_energy_eV_per_atom": 2.95, "band_gap_eV": 0.49, "gap_is_direct": false, "least_direct_gap_eV": 0.96, "density_g_per_cm3": 5.61, "volume_Å3_per_atom": 25.33, "magnetic_order": "none", "formation_energy_with_spin_orbit_eV_per_atom": -0.117, "band_gap_with_spin_orbit_eV": 0.48, "least_direct_gap_with_spin_orbit_eV": 0.96, "dimensions_of_bonding": 2, "is_polar": false, "nearest_neighbours_Å": {"Se–Se": 2.66, "Sn–Se": 2.7}, "neighbours": {"Sn": "6 Se (4 at 2.70 and 2 at 2.71 Å) [SnSe₆ octahedron]", "Se1": "6 Se (2 at 2.66 and 4 at 2.67 Å)", "Se2": "2 Se at 2.67 Å and 1 Sn at 2.71 Å", "Se3": "1 Se at 2.66 Å and 2 Sn at 2.70 Å"}, "shortest_distances_of_other_pairs_Å": {"Sn–Sn": 3.79}, "lowest_mixture_of_other_formulas": [{"formula": "SnSe2", "space_group": "P-3m1", "share_of_atoms": 0.5, "formation_energy_eV_per_atom": -0.443, "structure_is_from": "the Materials Project"}, {"formula": "Se", "share_of_atoms": 0.5}], "energy_above_that_mixture_meV_per_atom": 102}, "structure": {"cell": {"a": 12.601, "b": 3.793, "c": 6.462, "beta": 100.25}, "sites": [["Sn", "2a", 0, 0, 0], ["Se", "2d", 0, 0.5, 0.5], ["Se", "4i", 0.127, 0, 0.3845], ["Se", "4i", 0.372, 0, 0.1244]], "relaxed_in": "r²SCAN+rVV10", "before_relaxation": {"source": "a calculated one from the Open Quantum Materials Database", "space_group": "P-1", "cell": {"a": 3.832, "b": 6.549, "c": 6.857, "alpha": 98.34, "beta": 104.54, "gamma": 90.1}, "sites": [["Sn", "1a", 0, 0, 0], ["Se", "1e", 0.5, 0.5, 0], ["Se", "2i", 0.1077, 0.3779, 0.2411], ["Se", "2i", 0.3911, 0.1329, 0.7561]]}}, "notes_on_the_results": {"notes": ["A learned potential took the relaxation's first steps, and DFT finished it. Its relaxation looked for no distortion of lower symmetry, except any that an order of spins or orbitals brings. A separate calculation of its harmonic phonons, in the same method, gave an imaginary mode. That may mean that the crystal would distort at 0 K. These values are for the structure as given.", "With a gap as narrow as this crystal's, r²SCAN+rVV10 can put the wrong valley lowest, as it does in Ge.", "The crystal's relaxation began in space group P-1 with 6 atoms in the primitive cell, and ended within 0.03 Å of the higher symmetry of space group C2/m.", "Through its 6 Se, Sn shares edges with 2 Sn.", "The strongest bonds, judged by their lengths, form layers, and the shortest contact between those is Se–Se at 3.71 Å.", "No moments survive from a start with parallel spins.", "The band gap is indirect, from a point near k = (0, 0.17, 0.5) to a point near k = (0, 0.51, 0.5). The least direct gap lies at the zone-boundary point k = (1, 0, −0.5). Here k is in the reciprocal axes of the conventional cell.", "In r²SCAN+rVV10, a gap as narrow as this crystal's is often half the real one, or less."]}, "run_times": {"relaxation_and_ground_state": ["The learned potential PET-MAD, first guess at the structure, which DFT may not use (6 atoms): 18 s on 4 vCPUs (AMD EPYC).", "r²SCAN+rVV10 single point, 2 runs (6 atoms): 9 s (84 k-points) and 10 s (60 k-points, spin-polarised) on 4 vCPUs (AMD EPYC).", "r²SCAN+rVV10 relaxation, 2 runs (6 atoms): 8 s (128 k-points, 8 steps) and 15 s (288 k-points, 6 steps) on 16 vCPUs (AMD EPYC).", "r²SCAN+rVV10 single point with band energies, 2 runs (6 atoms, 168 k-points): 7 s (bands at 82 k-points) and 11 s (bands at 436 k-points) on 16 vCPUs (AMD EPYC).", "r²SCAN+rVV10 single point with band energies (6 atoms, 168 k-points, bands at 15 k-points): 12 s on 4 vCPUs (AMD EPYC).", "r²SCAN+rVV10+SOC single point with band energies (6 atoms, 84 k-points, bands at 14 k-points): 8 s on 16 vCPUs (AMD EPYC).", "Together these used 16 vCPU-minutes."]}}